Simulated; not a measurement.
{"property": "migration barrier of a dopant or an impurity", "host": "Au", "host_structure": "fcc", "guest": "Ag", "defect": "Ag on a site of Au, paired with a vacancy of Au", "definition": "The highest point of the lowest path that was found on which the guest can travel without end in at least one direction, counted from the defect's lowest form (a form is a relaxed local minimum). As for diffusion in equilibrium, the path needn't pass through that form, though a guest that starts there has to get out of it first. Only paths on which the vacancy stays within 4.2 Å of the guest's site count, so the path has any way that the vacancy needs round the guest as well as their exchange. It leaves out the energy to form the vacancy.", "method": "Plane-wave PAW DFT in our DFT code, on the host's r²SCAN lattice, with the supercell fixed and all atoms free. Forms were relaxed from many starts and joined by climbing-image elastic bands, in r²SCAN at 420 eV, in 108 sites with 2×2×2 k-points. In all it took 7 relaxations and 7 bands in r²SCAN. r²SCAN's barrier is from single points on the deciding structures, at 520 eV with 4×4×4 k-points. It has no spin polarisation. There is no zero-point, thermal, spin–orbit or added dispersion term.", "known_errors": "r²SCAN missed 10 measured activation energies of solutes in Cu and Al by 0.23 eV on average (at worst 0.56 too low). No other host was checked. The search can miss a lower form or path. A second one, with other random starts and twice the effort, moved 3 of 97 barriers by over 0.1 eV. VASP, on the same structures, came within 0.02 eV of 18 r²SCAN barriers of closed-shell defects in hosts with a gap, on average, and 0.11 at worst.", "migration_barrier_eV": {"r2SCAN": 0.54}, "r2SCAN_barrier_is_for_travel": "in all three dimensions", "highest_hop_in_which_the_guest_moves": {"top_over_the_lowest_form_eV": {"r2SCAN": 0.54}, "top_over_its_own_lower_end_in_r2SCAN_as_relaxed_eV": 0.45}, "diffusion_by_thermal_vacancies": {"about": "The activation energy is the formation energy, less the binding (positive if they attract), plus the migration barrier, all in r²SCAN.", "r2SCAN_vacancy_formation_eV": 0.46, "r2SCAN_binding_of_the_lowest_pair_eV": -0.01, "r2SCAN_activation_energy_eV": 1.01}, "directions": {"about": "These are r²SCAN's as relaxed, and those by extent count from form A. Directions and planes are in the conventional cell, and stand for their equivalents, which together may span more dimensions than one path does. All but the lowest had a lighter search, and so are upper bounds.", "r2SCAN_barriers_by_extent_of_travel_eV": {"in all three dimensions": 0.49}}, "path": {"about": "Structures and energies here are r²SCAN's as relaxed, before the final single points, and energies count from form A. A letter stands for all of a form's copies by symmetry, and a hop may be taken either way. Up to five of the lowest forms are listed, with those on the path. Other atoms than those named may lie well off their sites.", "forms": {"A": {"r2SCAN_energy_eV": 0.0, "is": "Ag on a site of Au, with a site of Au empty 4.1 Å from its own. Nearest to the guest are 12 Au at 2.90 to 2.91 Å."}, "B": {"r2SCAN_energy_eV": 0.04, "is": "Ag on a site of Au, with a site of Au empty 2.9 Å from its own. Nearest to the guest are 11 Au at 2.86 to 2.97 Å."}}, "hops": [{"hop": 1, "between": ["B", "A"], "largest_moves": "Au by 2.8 Å", "r2SCAN_energies_along_it_eV": [0.04, 0.13, 0.32, 0.44, 0.43, 0.3, 0.1, 0.0]}, {"hop": 2, "between": ["B", "B"], "largest_moves": "Ag by 2.8 Å", "r2SCAN_energies_along_it_eV": [0.04, 0.13, 0.33, 0.49, 0.48, 0.33, 0.13, 0.04], "is_the_highest": true}], "a_sequence_of_hops_that_repeats": [1, 2, 1], "at_the_highest_saddle": "Nearest to the guest are 4 Au at 2.69 to 2.70 Å and 4 Au at 3.09 to 3.10 Å."}, "r2SCAN_as_relaxed_by_sites_in_the_supercell_eV": {"108": 0.49}, "structures": {"about": "The cells are the host's r²SCAN ones. The atoms are those within 4.5 Å of the guest, in Å from it, as r²SCAN relaxed them. The saddle needn't lie beside the lowest form.", "space_group": "Fm-3m (225)", "conventional_cell_ang": [[4.125, 0.0, 0.0], [0.0, 4.125, 0.0], [0.0, 0.0, 4.125]], "supercell_ang": [[0.0, 0.0, 12.374], [12.374, 0.0, 0.0], [0.0, 12.374, 0.0]], "lowest_form": ["Ag 0.00 0.00 0.00", "Au -0.01 2.05 2.05", "Au -0.01 -2.05 2.05", "Au -0.01 -2.05 -2.05", "Au -0.01 2.05 -2.05", "Au -2.10 -2.01 0.00", "Au -2.10 0.00 2.01", "Au -2.10 2.01 0.00", "Au -2.10 0.00 -2.01", "Au 2.06 -2.05 0.00", "Au 2.06 2.06 0.00", "Au 2.06 0.00 2.06", "Au 2.06 0.00 -2.06", "Au 0.01 -4.12 0.00", "Au 0.01 0.00 4.12", "Au 0.01 4.12 0.00", "Au 0.01 0.00 -4.12", "Au 4.14 0.00 0.00"], "highest_saddle": ["Ag 0.00 0.00 0.00", "Au 1.07 -1.07 -2.23", "Au 1.07 -1.07 2.23", "Au -1.07 1.07 2.23", "Au -1.07 1.07 -2.23", "Au -0.94 2.95 0.00", "Au -2.95 0.94 0.00", "Au 2.95 -0.94 0.00", "Au 0.94 -2.95 0.00", "Au 1.02 3.03 2.04", "Au 1.02 3.03 -2.04", "Au 3.03 1.02 2.04", "Au 3.03 1.02 -2.04", "Au -3.03 -1.02 2.04", "Au -3.03 -1.02 -2.04", "Au -1.02 -3.03 2.04", "Au -1.02 -3.03 -2.04", "Au 3.02 3.02 0.00", "Au -3.02 -3.02 0.00", "Au 1.04 1.04 4.17", "Au 1.04 1.04 -4.17", "Au -1.04 -1.05 4.17", "Au -1.04 -1.05 -4.17"]}, "warnings_in_any_run_including_those_set_aside": {"cutoff_below_recommended": "The cutoff of 420 eV is below the recommended 500 eV."}, "run_times": ["a stretch of the search, which is many r²SCAN relaxations and elastic bands, in our DFT code (107 atoms): 4,313 s on 32 vCPUs (AMD EPYC).", "r²SCAN single point, at the higher cutoff and on the finer mesh, in our DFT code, 4 runs (107 atoms): 428 to 508 s each on 16 vCPUs (AMD EPYC).", "r²SCAN relaxation and single point of a cell without the pair, in our DFT code, 3 runs (107 to 108 atoms): 519 to 667 s each on 16 vCPUs (AMD EPYC)."]}